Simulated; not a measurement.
{"formula": "Ni2FeSe4", "space_group": "C2/m", "property": "surface energy and work function", "of": {"face": "(0 0 1)", "terminations": ["half a plane of Ni, with Se at 1.00 Å beneath it as cut", "half a plane of Ni, with Se at 1.33 Å beneath it as cut"]}, "method": {"name": "r²SCAN on a slab", "program": "dft", "known_error": "In our r²SCAN tests on four faces of Fe and Ni, work functions were 0.25 to 1.0 eV too low, and Fe's mean surface energy matched measurement; other magnets' are untested."}, "notes": ["The slab was started in the crystal's magnetic order, and no other was tried at the face.", "The surface stress is rough: in our test on one face of a metal, it went from 0.8 to 1.9 N/m with the mesh and the thickness.", "The moments are sizes, for each element's outermost atoms, however deep those lie. Each is within a sphere whose radius is about 0.4 of its atom's shortest bond, so a change in that bond at the face changes the value by that alone.", "The cut leaves half of one plane on each side, and a face that ends in a whole plane can have very different values.", "The cut breaks 13.1 Ni–Se (2.42 to 2.53 Å), 4.4 Fe–Se (2.50 Å) and 2.2 Ni–Fe (2.86 Å) bonds per nm², for the two new faces together.", "The slab's two sides differ, so its energy and stress are their means, and any pair of numbers is in the order of the terminations.", "The slab is bare and stoichiometric. A learned potential (PET-OMat) chose its cut and starting positions, from which r²SCAN relaxed it, with its middle held. A reconstruction may have been missed, and no other thickness was tried.", "The remaining notes are on the crystal's structure and ground state.", "A real form can lie above another if it is made at high pressure or temperature. DFT can also misrank two forms, as r²SCAN puts rutile above anatase, and hcp Co above bcc.", "A non-collinear magnetic order, of which none was calculated, may be lower.", "Without a U, r²SCAN can turn an insulating sulfide or selenide with moments into a metal, as r²SCAN did GaV₄S₈ in our tests, though most such metals had no gap in HSE06 either.", "r²SCAN can give a metal moments that are too large, or that the real one lacks, and can choose the wrong order."], "caution": "Some of these results are doubtful; see the notes after them.", "structure": {"cell": {"a": 12.672, "b": 3.609, "c": 6.26, "beta": 119.18}, "sites": [["Ni", "4i", 0.2585, 0, 0.2729], ["Fe", "2a", 0, 0, 0], ["Se", "4i", 0.1265, 0, 0.4556], ["Se", "4i", 0.3646, 0, 0.0295]], "relaxed_in": "r²SCAN", "starting_structure": "a calculated one from the Materials Project", "slab": {"atoms": 28, "thickness_A": 10.9, "surface_cell": {"a": 3.61, "b": 12.67, "gamma": 90.0}}}, "values": {"mean_surface_energy_J_per_m2": 0.54, "work_function_eV": [5.44, 5.25], "mean_tensile_surface_stress_averaged_over_directions_N_per_m": 1.1, "outer_atoms_move_out_from_slab_middle_A": [{"Ni": -2.04}, {"Ni": -2.08}], "moment_within_spheres_of_topmost_atoms_μB": [{"Ni": 0.67, "Fe": 3.2}, {"Ni": 0.58, "Fe": 3.14}], "their_moment_within_spheres_in_the_crystal_μB": [{"Ni": 0.85, "Fe": 3.31}, {"Ni": 0.85, "Fe": 3.31}]}, "ground_state": {"method": "r²SCAN", "program": "dft", "energy_above_hull_meV_per_atom": 48, "magnetic_order": "ferrimagnetic"}, "notes_on_the_results": {"notes": ["Relaxing forms new Se–Se bonds of 2.39 Å.", "It moves Ni atoms by up to 2.2 Å, so the values are of a face that has rearranged, and may no longer end as it was cut.", "The remaining notes are on the crystal's structure and ground state.", "Another structure of this formula, one built by analogy in space group Fd-3m, lies 44 meV per atom below the crystal."]}, "run_times": {"this_property": ["The learned potential PET-OMat, first guess at the structure, which DFT may not use (7 atoms): 13 s on 4 vCPUs (AMD EPYC).", "The learned potential PET-OMat, screening and relaxations of candidate slabs, 3 runs (at most 96 atoms): from 37 s (1 face) to 5.0 min (16 faces) on 16 vCPUs, summing to 6.3 min.", "r²SCAN relaxation in a fixed cell, 3 runs (spin-polarised, cell with vacuum): from 48 s (14 atoms, 60 k-points, 7 steps) to 3.1 min (28 atoms, 30 k-points, 7 steps) on 16 vCPUs (AMD EPYC), summing to 5.1 min.", "r²SCAN single point, 6 runs (spin-polarised): from 34 s (14 atoms, 135 k-points, cell with vacuum) to 3.3 min (28 atoms, 75 k-points, cell with vacuum) on 16 vCPUs (AMD EPYC), summing to 9.8 min.", "Together these used 5.7 vCPU-hours.", "These runs were for 3 cuts of its faces together."]}}